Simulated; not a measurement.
{"material": "ZrAl₃ on 6H-SiC(000-1)", "family": "contacts to silicon carbide", "design": {"semiconductor": "6H-SiC", "face": "(000-1)", "contact": "ZrAl3"}, "name": "ZrAl₃ on 6H-SiC(000-1)", "semiconductor": "6H-SiC", "semiconductor_face": "(000-1)", "contact": "ZrAl3", "contact_structure": "relaxed from COD 2100751", "contact_space_group": "I4/mmm", "spin": "none, so any magnetic order is left out", "terminating_element": null, "segregated_element": null, "method": "Periodic cells of alternating semiconductor and contact, each with two interfaces and its own orientation of the contact, which takes the strain. The learned potential PET-MAD chose each cell's endings and arrangement. Our DFT code then relaxed all but the semiconductor's middle in r²SCAN (PAW, 480 eV). A barrier joins r²SCAN's Fermi level to the bulk's HSE06 band edges through the electrostatic potential in that middle, with spin–orbit coupling in the valence edge. It is the named face's, and the interface energy is the mean of that face's and the opposite one's. The interface energy is against the bulk semiconductor and the strained contact, whose strain energy is the learned potential's, at the chemical potentials given, which are in the middle of any range that is left free, and against the pure element for any added atoms. That with no reservoir has each cell at the potentials that favour it least, of those that the two crystals allow. A relaxation has settled once its forces are under 0.12 eV/Å and the next step promises under 0.03 eV, or once they are under 0.35 eV/Å and two steps have gained under 0.03 eV.", "check_against_measurements": {"summary": "This method failed its comparison with measurements on such contacts. Against 8 published barriers of cleanly laid or reacted contacts on bare 6H-SiC, it was 0.39 eV off (root mean square), and 0.18 eV too high on average. Seven more, on oxygen-covered 3C-SiC, were 0.71 eV too low. Over all 15, the difference between two contacts was 0.51 eV off, which is worse than the 0.41 eV of predicting none, and had the right sign in only 12 of 23 pairs that differ by 0.2 eV or more. Most compounds, and interface energies, are unchecked. The calculated gaps are 0.11 to 0.14 eV under the measured ones in Hara's thesis (Kyoto University). So these values are this method's, and aren't known to be a real contact's.", "properties": {}}, "notes": ["on this polar face the barrier is rough, as the potential's slope in the semiconductor's middle is followed in a straight line to the face", "every interface is clean and at 0 K; the search lets the outer 3 to 4 Å of each crystal mix, which for a reactive metal can take up most or all of the contact, as that may be only 11 Å thick", "the search is short and can miss the lowest arrangement, and the barriers have no image lowering or band bending", "the k-mesh is shifted to leave out the zone's centre, so states at a band's very edge aren't sampled; a negative barrier means that the Fermi level lies in the band, and its size is rough", "VASP supplied the band edges' small steps from the k-mesh to the true extrema, and the spin–orbit shift", "the search could add or remove outer atoms, so the element that meets the contact needn't be the one that usually ends this face"], "electron_barrier_eV": 2.05, "hole_barrier_eV": 0.86, "hse06_band_gap_eV": 2.91, "interface_energy_J_per_m2": 1.81, "interface_energy_with_no_reservoir_J_per_m2": 1.9, "values_are": "means over the cells", "cells_without_a_result": 0, "barrier_standard_error_eV": 0.19, "barrier_standard_error_is": "from the 0.27 eV by which such a contact's cells usually scatter", "chemical_potentials_against_the_elements_eV": {"Si": -0.36, "C": -0.36, "Zr": -1.06, "Al": -0.35}, "cells": [{"contact_face": "(101)", "contact_strains_percent": [3.8, 0.5], "area_angstrom2": 73.8, "formula": "C81Al38Si82Zr12", "electron_barrier_eV": 1.89, "hole_barrier_eV": 1.02, "interface_energy_J_per_m2": 1.9, "rough_electron_barrier_at_the_opposite_face_eV": 0.95, "k_mesh": [4, 4, 1], "largest_force_eV_per_angstrom": 0.082, "relaxation_settled": true, "thickest_mixed_layer_angstrom": 0.0, "contact_atoms": 50, "contact_atoms_over_3.6_angstrom_from_the_semiconductors": 32, "structure_from_the_learned_potential": {"lattice_angstrom": [[-7.692, -2.664, 0.0], [4.615, -7.993, 0.0], [2.105, -2.662, 35.288]], "species": ["Al", "Al", "Al", "Al", "Al", "Al", "Zr", "Zr", "Al", "Al", "Zr", "Al", "Zr", "Al", "Si", "Si", "Si", "Si", "Si", "Si", "Si", "Si", "Si", "C", "C", "C", "C", "C", "C", "C", "C", "C", "Si", "Si", "Si", "Si", "Si", "Si", "Si", "Si", "Si", "C", "C", "C", "C", "C", "C", "C", "C", "C", "Si", "Si", "Si", "Si", "Si", "Si", "Si", "Si", "Si", "C", "C", "C", "C", "C", "C", "C", "C", "C", "Si", "Si", "Si", "Si", "Si", "Si", "Si", "Si", "Si", "C", "C", "C", "C", "C", "C", "C", "C", "C", "Si", "Si", "Si", "Si", "Si", "Si", "Si", "Si", "Si", "C", "C", "C", "C", "C", "C", "C", "C", "C", "Si", "Si", "Si", "Si", "Si", "Si", "Si", "Si", "Si", "C", "C", "C", "C", "C", "C", "C", "C", "C", "Si", "Si", "Si", "Si", "Si", "Si", "Si", "Si", "Si", "C", "C", "C", "C", "C", "C", "C", "C", "C", "Si", "Si", "Si", "Si", "Si", "Si", "Si", "Si", "Si", "C", "C", "C", "C", "C", "C", "C", "C", "C", "Si", "Si", "Si", "Si", "Si", "Si", "Si", "Si", "Si", "C", "C", "C", "C", "C", "C", "C", "C", "C", "Si", "Al", "Al", "Al", "Al", "Al", "Al", "Al", "Al", "Al", "Al", "Zr", "Zr", "Al", "Al", "Zr", "Zr", "Al", "Al", "Al", "Al", "Al", "Al", "Al", "Al", "Al", "Al", "Zr", "Zr", "Al", "Al", "Zr", "Zr", "Al", "Al", "Al", "Al"], "cartesian_positions_angstrom": [[-4.215, -6.328, -14.838], [-0.37, -5.028, -14.778], [-1.66, -7.728, -14.491], [2.139, -6.238, -14.478], [-2.906, -10.551, -14.138], [-3.729, -1.27, -14.009], [-1.117, -2.622, -13.254], [-4.936, -4.058, -13.16], [-2.32, -5.292, -12.903], [1.347, -3.995, -12.768], [-3.679, -7.795, -12.579], [2.714, -7.937, -12.561], [0.092, -6.843, -12.498], [-1.325, -9.482, -12.341], [-3.062, -3.546, -10.509], [-0.016, -3.544, -10.455], [-6.117, -3.544, -10.458], [-4.681, -6.202, -10.445], [-1.583, -6.183, -10.413], [1.609, -6.182, -10.352], [-1.519, -0.939, -10.348], [0.04, -8.84, -10.336], [-3.074, -8.975, -10.297], [-3.116, -7.125, -9.845], [-4.591, -4.433, -9.817], [0.003, -7.051, -9.801], [-1.555, -4.42, -9.778], [0.044, -1.774, -9.773], [-3.077, -1.796, -9.768], [-1.498, -9.782, -9.728], [1.52, -4.413, -9.731], [3.079, -7.152, -9.678], [-4.605, -4.437, -7.895], [-3.098, -7.112, -7.898], [-1.542, -4.43, -7.886], [0.019, -1.775, -7.873], [-0.003, -7.08, -7.88], [-3.075, -1.786, -7.868], [1.531, -4.425, -7.857], [-1.525, -9.776, -7.842], [3.073, -7.122, -7.817], [-3.077, -5.335, -7.278], [-1.543, -7.982, -7.276], [-1.529, -2.658, -7.257], [-6.138, -5.318, -7.25], [1.517, -7.998, -7.247], [-4.605, -2.674, -7.246], [-0.007, -5.317, -7.251], [3.07, -5.328, -7.25], [-7.682, -2.668, -7.233], [-4.609, -2.669, -5.348], [-3.076, -5.331, -5.363], [-1.534, -2.663, -5.354], [0.005, -0.003, -5.341], [-1.54, -7.987, -5.36], [-0.002, -5.325, -5.352], [-6.147, -5.324, -5.351], [1.531, -7.995, -5.347], [-4.614, -7.99, -5.349], [-1.534, -9.766, -4.725], [-4.61, -4.443, -4.722], [-3.074, -1.777, -4.722], [3.075, -7.106, -4.724], [-3.076, -7.104, -4.726], [-1.541, -4.44, -4.727], [0.003, -1.778, -4.719], [-0.003, -7.102, -4.724], [1.538, -4.439, -4.724], [-1.538, -9.77, -2.831], [-4.615, -4.441, -2.831], [-3.077, -1.776, -2.831], [3.077, -7.105, -2.831], [-3.077, -7.105, -2.831], [-1.538, -4.441, -2.831], [0.0, -1.776, -2.831], [0.0, -7.105, -2.831], [1.538, -4.441, -2.831], [-3.077, -8.882, -2.204], [-6.153, -3.553, -2.204], [0.0, -8.882, -2.204], [1.538, -6.217, -2.204], [-4.615, -6.217, -2.204], [-3.077, -3.553, -2.204], [-1.538, -0.888, -2.204], [-1.538, -6.217, -2.204], [0.0, -3.553, -2.204], [-3.077, -8.882, -0.317], [-6.153, -3.553, -0.317], [0.0, -8.882, -0.317], [1.538, -6.217, -0.317], [-4.615, -6.217, -0.317], [-3.077, -3.553, -0.317], [-1.538, -0.888, -0.317], [-1.538, -6.217, -0.317], [0.0, -3.553, -0.317], [-4.615, -2.664, 0.307], [-3.077, -5.329, 0.307], [-1.538, -2.664, 0.307], [0.0, 0.0, 0.307], [-1.538, -7.993, 0.307], [0.0, -5.329, 0.307], [-6.153, -5.329, 0.307], [1.538, -7.993, 0.307], [-4.615, -7.993, 0.307], [-4.615, -2.664, 2.2], [-3.077, -5.329, 2.2], [-1.538, -2.664, 2.2], [0.0, 0.0, 2.2], [-1.538, -7.993, 2.2], [0.0, -5.329, 2.2], [-6.153, -5.329, 2.2], [1.538, -7.993, 2.2], [-4.615, -7.993, 2.2], [-3.077, -8.882, 2.831], [-6.153, -3.553, 2.831], [0.0, -8.882, 2.831], [1.538, -6.217, 2.831], [-4.615, -6.217, 2.831], [-3.077, -3.553, 2.831], [-1.538, -0.888, 2.831], [-1.538, -6.217, 2.831], [0.0, -3.553, 2.831], [-3.076, -8.886, 4.724], [-6.155, -3.555, 4.722], [-0.001, -8.886, 4.724], [1.54, -6.219, 4.726], [-4.616, -6.218, 4.723], [-3.081, -3.553, 4.723], [-1.537, -0.89, 4.726], [-1.538, -6.219, 4.722], [0.001, -3.553, 4.721], [-1.538, -9.777, 5.35], [-4.62, -4.442, 5.348], [-3.077, -1.777, 5.351], [3.079, -7.109, 5.352], [-3.076, -7.108, 5.342], [-1.539, -4.438, 5.338], [0.002, -1.78, 5.351], [0.0, -7.11, 5.346], [1.536, -4.441, 5.348], [-1.543, -4.433, 7.226], [-3.078, -7.112, 7.234], [-0.003, -7.119, 7.24], [-4.622, -4.439, 7.246], [1.533, -4.442, 7.244], [0.008, -1.781, 7.25], [-1.533, -9.787, 7.249], [-3.074, -1.772, 7.25], [3.081, -7.11, 7.253], [-3.078, -5.325, 7.826], [-0.015, -5.338, 7.844], [-1.543, -8.014, 7.848], [3.069, -5.328, 7.851], [-1.534, -2.658, 7.865], [1.541, -7.989, 7.876], [-7.687, -2.678, 7.878], [-4.601, -2.666, 7.88], [-6.153, -5.337, 7.89], [-3.1, -5.32, 9.709], [-0.03, -5.357, 9.732], [-1.555, -8.031, 9.75], [-4.625, -7.981, 9.757], [-1.528, -2.626, 9.768], [1.548, -7.97, 9.793], [-7.676, -2.688, 9.797], [-4.588, -2.669, 9.804], [1.539, -2.685, 9.825], [-3.075, -7.086, 10.291], [-1.561, -4.415, 10.325], [-0.038, -7.129, 10.362], [3.112, -7.079, 10.364], [1.495, -4.488, 10.381], [-1.519, -9.812, 10.395], [-4.604, -4.45, 10.392], [-3.05, -1.745, 10.421], [0.01, -1.796, 10.451], [-1.689, -4.251, 12.215], [-2.872, -6.754, 12.21], [1.019, -4.908, 12.294], [-0.223, -7.567, 12.311], [3.396, -6.758, 12.31], [-6.156, -2.188, 12.402], [-4.36, -4.446, 12.411], [-2.714, -1.484, 12.423], [0.116, -2.134, 12.496], [-4.816, -6.84, 13.978], [-1.036, -5.692, 14.082], [1.538, -6.975, 14.348], [-2.337, -8.353, 14.351], [-0.586, -0.309, 14.467], [-4.406, -1.643, 14.516], [-1.859, -2.925, 14.882], [-5.777, -4.22, 14.908], [-3.153, -5.733, 15.731], [0.727, -4.39, 15.676], [-0.51, -7.308, 16.217], [3.273, -5.832, 16.199], [2.025, -8.603, 16.551], [-1.849, -9.93, 16.551], [-3.89, -3.252, 16.911], [-0.052, -1.964, 16.943], [-1.321, -4.68, 17.528], [-5.195, -6.021, 17.586], [-2.581, -7.507, 18.104], [1.252, -6.167, 18.109], [-0.041, -8.796, 18.537], [3.779, -7.454, 18.5], [-2.131, -2.099, 18.888], [-5.982, -3.421, 18.866], [-3.374, -4.913, 19.391], [0.414, -3.582, 19.456], [-0.835, -6.32, 20.055], [-4.652, -7.72, 20.078]]}, "structure_relaxed_in_r2scan": {"lattice_angstrom": [[-7.692, -2.664, 0.0], [4.615, -7.993, 0.0], [2.09, -2.689, 35.29]], "species": ["Al", "Al", "Al", "Al", "Al", "Al", "Zr", "Zr", "Al", "Al", "Zr", "Al", "Zr", "Al", "Si", "Si", "Si", "Si", "Si", "Si", "Si", "Si", "Si", "C", "C", "C", "C", "C", "C", "C", "C", "C", "Si", "Si", "Si", "Si", "Si", "Si", "Si", "Si", "Si", "C", "C", "C", "C", "C", "C", "C", "C", "C", "Si", "Si", "Si", "Si", "Si", "Si", "Si", "Si", "Si", "C", "C", "C", "C", "C", "C", "C", "C", "C", "Si", "Si", "Si", "Si", "Si", "Si", "Si", "Si", "Si", "C", "C", "C", "C", "C", "C", "C", "C", "C", "Si", "Si", "Si", "Si", "Si", "Si", "Si", "Si", "Si", "C", "C", "C", "C", "C", "C", "C", "C", "C", "Si", "Si", "Si", "Si", "Si", "Si", "Si", "Si", "Si", "C", "C", "C", "C", "C", "C", "C", "C", "C", "Si", "Si", "Si", "Si", "Si", "Si", "Si", "Si", "Si", "C", "C", "C", "C", "C", "C", "C", "C", "C", "Si", "Si", "Si", "Si", "Si", "Si", "Si", "Si", "Si", "C", "C", "C", "C", "C", "C", "C", "C", "C", "Si", "Si", "Si", "Si", "Si", "Si", "Si", "Si", "Si", "C", "C", "C", "C", "C", "C", "C", "C", "C", "Si", "Al", "Al", "Al", "Al", "Al", "Al", "Al", "Al", "Al", "Al", "Zr", "Zr", "Al", "Al", "Zr", "Zr", "Al", "Al", "Al", "Al", "Al", "Al", "Al", "Al", "Al", "Al", "Zr", "Zr", "Al", "Al", "Zr", "Zr", "Al", "Al", "Al", "Al"], "cartesian_positions_angstrom": [[-4.204, -6.33, -14.843], [-0.359, -5.032, -14.803], [-1.666, -7.723, -14.51], [2.154, -6.219, -14.488], [-2.904, -10.563, -14.146], [-3.734, -1.257, -14.02], [-1.074, -2.618, -13.242], [-4.928, -4.072, -13.158], [-2.313, -5.276, -12.923], [1.358, -4.02, -12.798], [-3.65, -7.798, -12.564], [2.698, -7.943, -12.564], [0.09, -6.858, -12.495], [-1.29, -9.489, -12.377], [-3.076, -3.55, -10.511], [-0.02, -3.544, -10.484], [-6.101, -3.546, -10.476], [-4.682, -6.184, -10.431], [-1.594, -6.169, -10.405], [1.638, -6.18, -10.388], [-1.526, -0.94, -10.366], [0.037, -8.854, -10.354], [-3.057, -8.986, -10.307], [-3.116, -7.127, -9.838], [-4.591, -4.439, -9.773], [0.003, -7.051, -9.827], [-1.556, -4.42, -9.774], [0.044, -1.774, -9.779], [-3.079, -1.796, -9.766], [-1.497, -9.788, -9.697], [1.52, -4.418, -9.74], [3.087, -7.151, -9.67], [-4.609, -4.441, -7.88], [-3.102, -7.113, -7.891], [-1.546, -4.431, -7.887], [0.02, -1.773, -7.884], [-0.006, -7.08, -7.894], [-3.082, -1.79, -7.874], [1.527, -4.425, -7.864], [-1.528, -9.782, -7.832], [3.074, -7.123, -7.817], [-3.077, -5.338, -7.263], [-1.544, -7.982, -7.275], [-1.531, -2.657, -7.258], [-6.146, -5.322, -7.241], [1.514, -7.998, -7.252], [-4.606, -2.675, -7.23], [-0.008, -5.32, -7.254], [3.065, -5.329, -7.246], [-7.686, -2.672, -7.22], [-4.611, -2.669, -5.343], [-3.077, -5.332, -5.358], [-1.536, -2.662, -5.358], [0.002, -0.005, -5.338], [-1.542, -7.986, -5.359], [-0.005, -5.326, -5.355], [-6.152, -5.326, -5.35], [1.525, -7.995, -5.352], [-4.618, -7.99, -5.349], [-1.536, -9.765, -4.724], [-4.613, -4.444, -4.72], [-3.075, -1.776, -4.722], [3.07, -7.106, -4.726], [-3.078, -7.105, -4.725], [-1.541, -4.438, -4.727], [0.001, -1.779, -4.717], [-0.006, -7.102, -4.725], [1.535, -4.44, -4.724], [-1.538, -9.77, -2.831], [-4.615, -4.441, -2.831], [-3.077, -1.776, -2.831], [3.077, -7.105, -2.831], [-3.077, -7.105, -2.831], [-1.538, -4.441, -2.831], [0.0, -1.776, -2.831], [0.0, -7.105, -2.831], [1.538, -4.441, -2.831], [-3.077, -8.882, -2.204], [-6.153, -3.553, -2.204], [0.0, -8.882, -2.204], [1.538, -6.217, -2.204], [-4.615, -6.217, -2.204], [-3.077, -3.553, -2.204], [-1.538, -0.888, -2.204], [-1.538, -6.217, -2.204], [0.0, -3.553, -2.204], [-3.077, -8.882, -0.317], [-6.153, -3.553, -0.317], [0.0, -8.882, -0.317], [1.538, -6.217, -0.317], [-4.615, -6.217, -0.317], [-3.077, -3.553, -0.317], [-1.538, -0.888, -0.317], [-1.538, -6.217, -0.317], [0.0, -3.553, -0.317], [-4.615, -2.664, 0.307], [-3.077, -5.329, 0.307], [-1.538, -2.664, 0.307], [0.0, 0.0, 0.307], [-1.538, -7.993, 0.307], [0.0, -5.329, 0.307], [-6.153, -5.329, 0.307], [1.538, -7.993, 0.307], [-4.615, -7.993, 0.307], [-4.615, -2.664, 2.2], [-3.077, -5.329, 2.2], [-1.538, -2.664, 2.2], [0.0, 0.0, 2.2], [-1.538, -7.993, 2.2], [0.0, -5.329, 2.2], [-6.153, -5.329, 2.2], [1.538, -7.993, 2.2], [-4.615, -7.993, 2.2], [-3.077, -8.882, 2.831], [-6.153, -3.553, 2.831], [0.0, -8.882, 2.831], [1.538, -6.217, 2.831], [-4.615, -6.217, 2.831], [-3.077, -3.553, 2.831], [-1.538, -0.888, 2.831], [-1.538, -6.217, 2.831], [0.0, -3.553, 2.831], [-3.074, -8.884, 4.725], [-6.154, -3.554, 4.722], [-0.0, -8.882, 4.725], [1.541, -6.217, 4.726], [-4.616, -6.216, 4.724], [-3.079, -3.549, 4.724], [-1.537, -0.888, 4.727], [-1.538, -6.216, 4.723], [0.001, -3.55, 4.722], [-1.536, -9.776, 5.348], [-4.619, -4.438, 5.348], [-3.077, -1.773, 5.35], [3.08, -7.106, 5.351], [-3.077, -7.106, 5.341], [-1.538, -4.435, 5.339], [0.003, -1.777, 5.35], [0.001, -7.105, 5.345], [1.536, -4.438, 5.347], [-1.542, -4.428, 7.226], [-3.077, -7.107, 7.232], [-0.002, -7.112, 7.237], [-4.618, -4.434, 7.244], [1.535, -4.436, 7.241], [0.008, -1.775, 7.247], [-1.531, -9.782, 7.245], [-3.075, -1.765, 7.246], [3.082, -7.105, 7.248], [-3.074, -5.318, 7.828], [-0.015, -5.33, 7.843], [-1.541, -8.01, 7.843], [3.071, -5.323, 7.85], [-1.535, -2.65, 7.864], [1.543, -7.983, 7.875], [-7.686, -2.674, 7.876], [-4.598, -2.662, 7.88], [-6.152, -5.33, 7.888], [-3.095, -5.314, 9.707], [-0.024, -5.339, 9.727], [-1.551, -8.02, 9.737], [-4.621, -7.978, 9.748], [-1.532, -2.619, 9.763], [1.549, -7.964, 9.786], [-7.675, -2.678, 9.79], [-4.59, -2.664, 9.797], [1.538, -2.679, 9.813], [-3.071, -7.082, 10.284], [-1.564, -4.402, 10.336], [-0.036, -7.112, 10.355], [3.113, -7.078, 10.374], [1.504, -4.479, 10.382], [-1.516, -9.803, 10.396], [-4.599, -4.444, 10.39], [-3.057, -1.736, 10.43], [0.004, -1.784, 10.454], [-1.65, -4.249, 12.225], [-2.854, -6.79, 12.187], [0.997, -4.902, 12.28], [-0.2, -7.538, 12.285], [3.348, -6.704, 12.304], [-6.202, -2.159, 12.371], [-4.42, -4.508, 12.391], [-2.68, -1.476, 12.403], [0.148, -2.147, 12.474], [-4.805, -6.856, 13.976], [-1.044, -5.718, 14.066], [1.521, -6.998, 14.348], [-2.318, -8.358, 14.331], [-0.596, -0.302, 14.483], [-4.413, -1.647, 14.528], [-1.872, -2.928, 14.799], [-5.788, -4.231, 14.844], [-3.14, -5.758, 15.742], [0.728, -4.423, 15.678], [-0.512, -7.315, 16.231], [3.268, -5.837, 16.194], [2.036, -8.629, 16.55], [-1.853, -9.938, 16.55], [-3.899, -3.255, 16.887], [-0.052, -1.975, 16.917], [-1.322, -4.688, 17.55], [-5.203, -6.037, 17.589], [-2.597, -7.504, 18.092], [1.246, -6.154, 18.105], [-0.048, -8.813, 18.527], [3.78, -7.472, 18.485], [-2.13, -2.12, 18.887], [-5.991, -3.455, 18.867], [-3.38, -4.905, 19.364], [0.408, -3.578, 19.446], [-0.828, -6.366, 20.065], [-4.644, -7.758, 20.088]]}}, {"contact_face": "(001)", "contact_strains_percent": [-2.1, -5.8], "area_angstrom2": 73.8, "formula": "C81Al58Si81Zr20", "electron_barrier_eV": 2.2, "hole_barrier_eV": 0.71, "interface_energy_J_per_m2": 1.71, "rough_electron_barrier_at_the_opposite_face_eV": 0.71, "k_mesh": [6, 2, 1], "largest_force_eV_per_angstrom": 0.108, "relaxation_settled": true, "thickest_mixed_layer_angstrom": 0.0, "contact_atoms": 78, "contact_atoms_over_3.6_angstrom_from_the_semiconductors": 60, "structure_from_the_learned_potential": {"lattice_angstrom": [[4.615, 2.664, 0.0], [-9.23, 10.658, 0.0], [-1.076, 4.519, 40.475]], "species": ["Al", "Al", "Al", "Al", "Al", "Al", "Al", "Al", "Al", "Al", "Al", "Al", "Zr", "Al", "Al", "Zr", "Zr", "Zr", "Zr", "Si", "Si", "Si", "Si", "Si", "Si", "Si", "Si", "Si", "C", "C", "C", "C", "C", "C", "C", "C", "C", "Si", "Si", "Si", "Si", "Si", "Si", "Si", "Si", "Si", "C", "C", "C", "C", "C", "C", "C", "C", "C", "Si", "Si", "Si", "Si", "Si", "Si", "Si", "Si", "Si", "C", "C", "C", "C", "C", "C", "C", "C", "C", "Si", "Si", "Si", "Si", "Si", "Si", "Si", "Si", "Si", "C", "C", "C", "C", "C", "C", "C", "C", "C", "Si", "Si", "Si", "Si", "Si", "Si", "Si", "Si", "Si", "C", "C", "C", "C", "C", "C", "C", "C", "C", "Si", "Si", "Si", "Si", "Si", "Si", "Si", "Si", "Si", "C", "C", "C", "C", "C", "C", "C", "C", "C", "Si", "Si", "Si", "Si", "Si", "Si", "Si", "Si", "Si", "C", "C", "C", "C", "C", "C", "C", "C", "C", "Si", "Si", "Si", "Si", "Si", "Si", "Si", "Si", "Si", "C", "C", "C", "C", "C", "C", "C", "C", "C", "Si", "Si", "Si", "Si", "Si", "Si", "Si", "Si", "Si", "C", "C", "C", "C", "C", "C", "C", "C", "C", "Al", "Al", "Al", "Al", "Al", "Al", "Al", "Al", "Al", "Zr", "Zr", "Zr", "Zr", "Zr", "Al", "Al", "Al", "Al", "Al", "Al", "Al", "Al", "Al", "Al", "Al", "Al", "Al", "Al", "Al", "Al", "Al", "Al", "Al", "Al", "Zr", "Zr", "Zr", "Zr", "Zr", "Al", "Al", "Al", "Al", "Al", "Al", "Al", "Al", "Al", "Al", "Zr", "Zr", "Zr", "Zr", "Zr", "Al", "Al", "Al", "Al", "Al"], "cartesian_positions_angstrom": [[-8.165, 9.723, -14.967], [-0.277, 1.39, -14.969], [2.005, 2.715, -14.963], [-5.876, 11.036, -14.963], [-0.78, 7.55, -14.903], [-3.079, 6.201, -14.903], [0.624, 5.141, -14.826], [-4.464, 8.622, -14.823], [-1.661, 3.798, -14.82], [-2.156, 9.982, -14.815], [0.074, 3.502, -12.589], [-6.16, 8.975, -12.59], [-7.692, 11.548, -12.585], [-2.964, 8.742, -12.502], [-3.145, 3.728, -12.509], [-1.466, 6.082, -12.502], [-4.697, 6.349, -12.501], [2.939, 3.797, -12.507], [-4.475, 11.308, -12.505], [-6.129, 12.45, -10.446], [-0.002, 1.824, -10.392], [-7.653, 9.748, -10.392], [-1.573, 9.789, -10.365], [-1.541, 4.404, -10.364], [1.493, 4.487, -10.363], [-4.599, 9.71, -10.361], [0.01, 7.102, -10.356], [-3.076, 7.118, -10.356], [-7.68, 11.555, -9.848], [3.068, 3.576, -9.829], [-4.601, 11.531, -9.827], [-1.537, 6.205, -9.794], [-4.627, 6.227, -9.795], [-0.004, 3.565, -9.715], [-6.147, 8.876, -9.714], [-3.085, 3.568, -9.7], [-3.07, 8.87, -9.7], [-7.687, 11.551, -7.912], [3.072, 3.563, -7.902], [-4.61, 11.54, -7.902], [-4.62, 6.224, -7.87], [-1.537, 6.212, -7.87], [-0.001, 3.556, -7.838], [-6.152, 8.882, -7.838], [1.536, 6.222, -7.827], [-3.075, 8.88, -7.827], [-4.612, 13.326, -7.302], [1.548, 2.661, -7.273], [-6.153, 10.67, -7.273], [-1.529, 7.988, -7.252], [-3.079, 5.342, -7.251], [-1.539, 2.659, -7.245], [-3.083, 10.663, -7.245], [-4.617, 7.988, -7.237], [-0.007, 5.332, -7.237], [-6.153, 10.665, -5.358], [-4.616, 7.992, -5.339], [-3.081, 10.662, -5.345], [-3.076, 5.335, -5.344], [-1.533, 7.992, -5.345], [-1.536, 2.659, -5.344], [-0.002, 5.329, -5.339], [0.002, 0.002, -5.371], [1.545, 2.661, -5.358], [1.537, 0.887, -4.733], [-6.154, 8.887, -4.727], [-4.617, 11.551, -4.73], [-4.615, 6.216, -4.719], [-3.075, 8.882, -4.724], [1.54, 6.218, -4.724], [-1.538, 6.218, -4.719], [3.08, 3.548, -4.73], [0.004, 3.549, -4.727], [1.538, 0.888, -2.831], [-6.153, 8.882, -2.831], [-4.615, 11.546, -2.831], [-4.615, 6.217, -2.831], [-3.077, 8.882, -2.831], [1.538, 6.217, -2.831], [-1.538, 6.217, -2.831], [3.077, 3.553, -2.831], [0.0, 3.553, -2.831], [0.0, 1.776, -2.204], [-7.692, 9.77, -2.204], [-6.153, 12.434, -2.204], [-1.538, 9.77, -2.204], [-4.615, 9.77, -2.204], [0.0, 7.105, -2.204], [-3.077, 7.105, -2.204], [1.538, 4.441, -2.204], [-1.538, 4.441, -2.204], [0.0, 1.776, -0.317], [-7.692, 9.77, -0.317], [-6.153, 12.434, -0.317], [-1.538, 9.77, -0.317], [-4.615, 9.77, -0.317], [0.0, 7.105, -0.317], [-3.077, 7.105, -0.317], [1.538, 4.441, -0.317], [-1.538, 4.441, -0.317], [-6.153, 10.658, 0.307], [-4.615, 7.993, 0.307], [-3.077, 10.658, 0.307], [-3.077, 5.329, 0.307], [-1.538, 7.993, 0.307], [-1.538, 2.664, 0.307], [0.0, 5.329, 0.307], [0.0, 0.0, 0.307], [1.538, 2.664, 0.307], [-6.153, 10.658, 2.2], [-4.615, 7.993, 2.2], [-3.077, 10.658, 2.2], [-3.077, 5.329, 2.2], [-1.538, 7.993, 2.2], [-1.538, 2.664, 2.2], [0.0, 5.329, 2.2], [0.0, 0.0, 2.2], [1.538, 2.664, 2.2], [0.0, 1.776, 2.831], [-7.692, 9.77, 2.831], [-6.153, 12.434, 2.831], [-1.538, 9.77, 2.831], [-4.615, 9.77, 2.831], [0.0, 7.105, 2.831], [-3.077, 7.105, 2.831], [1.538, 4.441, 2.831], [-1.538, 4.441, 2.831], [-0.002, 1.775, 4.726], [-7.692, 9.769, 4.722], [-6.154, 12.434, 4.726], [-1.537, 9.769, 4.721], [-4.614, 9.768, 4.721], [0.001, 7.102, 4.725], [-3.075, 7.102, 4.722], [1.536, 4.438, 4.729], [-1.54, 4.437, 4.726], [1.537, 0.887, 5.346], [-6.154, 8.882, 5.341], [-4.614, 11.544, 5.345], [-4.614, 6.215, 5.343], [-3.075, 8.879, 5.34], [1.538, 6.214, 5.356], [-1.538, 6.212, 5.346], [3.075, 3.552, 5.355], [-0.004, 3.549, 5.354], [-3.074, 8.875, 7.234], [-4.616, 6.217, 7.238], [-6.154, 8.884, 7.236], [-4.611, 11.54, 7.242], [-1.538, 6.21, 7.243], [1.536, 0.886, 7.244], [-0.006, 3.546, 7.256], [3.074, 3.549, 7.258], [-3.077, 3.549, 7.26], [-4.618, 7.996, 7.844], [-1.536, 7.986, 7.846], [-3.068, 10.648, 7.852], [-6.153, 10.661, 7.856], [-4.614, 13.312, 7.861], [1.532, 2.66, 7.864], [-3.081, 5.333, 7.864], [-0.001, 5.322, 7.87], [-1.542, 2.658, 7.893], [-4.622, 8.01, 9.75], [-1.534, 7.981, 9.753], [-3.052, 10.637, 9.759], [-9.215, 10.633, 9.771], [-6.15, 10.668, 9.767], [1.53, 2.655, 9.776], [-3.085, 5.352, 9.776], [0.0, 5.325, 9.781], [-1.54, 2.657, 9.822], [-3.072, 8.853, 10.352], [-6.152, 8.9, 10.358], [-4.644, 6.238, 10.358], [-4.584, 11.517, 10.365], [1.532, 0.883, 10.372], [-1.531, 6.214, 10.373], [3.076, 3.517, 10.381], [-3.082, 3.577, 10.382], [0.003, 3.55, 10.4], [-3.285, 3.864, 12.33], [3.232, 3.224, 12.338], [-4.908, 6.542, 12.328], [-4.364, 11.169, 12.332], [-2.992, 8.539, 12.342], [-6.284, 9.183, 12.348], [1.407, 0.992, 12.387], [-1.43, 6.072, 12.387], [0.013, 3.541, 12.417], [-2.312, 10.194, 14.491], [-3.224, 6.44, 14.518], [-6.016, 11.289, 14.527], [-0.413, 1.698, 14.6], [0.421, 5.374, 14.602], [-1.871, 4.024, 14.617], [1.874, 3.048, 14.651], [-4.624, 8.864, 14.55], [-8.311, 9.938, 14.586], [-0.929, 7.783, 14.583], [0.001, 3.537, 16.845], [3.721, 2.48, 16.81], [-2.76, 8.338, 16.771], [-3.721, 4.592, 16.803], [-6.478, 9.391, 16.775], [2.311, 4.872, 16.827], [1.41, 1.148, 16.817], [-5.068, 7.013, 16.771], [-1.412, 5.922, 16.808], [-4.172, 10.718, 16.775], [0.454, 5.402, 18.991], [-0.454, 1.67, 19.005], [-2.312, 10.2, 18.98], [-3.239, 6.473, 18.98], [-5.996, 11.261, 18.999], [1.856, 3.001, 19.115], [-8.301, 9.926, 19.094], [-0.932, 7.808, 19.088], [-1.853, 4.071, 19.114], [-4.619, 8.869, 19.075], [-1.395, 5.952, 21.185], [2.31, 4.859, 21.193], [-4.154, 10.728, 21.212], [-5.088, 7.014, 21.199], [1.391, 1.128, 21.211], [-3.707, 4.617, 21.186], [0.008, 3.528, 21.193], [-6.461, 9.396, 21.213], [-2.779, 8.344, 21.2], [3.701, 2.458, 21.212], [-0.93, 7.818, 23.31], [-1.846, 4.072, 23.224], [-8.316, 9.951, 23.339], [-4.602, 8.846, 23.339], [1.859, 2.992, 23.314], [0.461, 5.404, 23.39], [-0.463, 1.684, 23.408], [-2.314, 10.21, 23.416], [-3.223, 6.46, 23.397], [-5.992, 11.252, 23.423]]}, "structure_relaxed_in_r2scan": {"lattice_angstrom": [[4.615, 2.664, 0.0], [-9.23, 10.658, 0.0], [-1.07, 4.519, 40.468]], "species": ["Al", "Al", "Al", "Al", "Al", "Al", "Al", "Al", "Al", "Al", "Al", "Al", "Zr", "Al", "Al", "Zr", "Zr", "Zr", "Zr", "Si", "Si", "Si", "Si", "Si", "Si", "Si", "Si", "Si", "C", "C", "C", "C", "C", "C", "C", "C", "C", "Si", "Si", "Si", "Si", "Si", "Si", "Si", "Si", "Si", "C", "C", "C", "C", "C", "C", "C", "C", "C", "Si", "Si", "Si", "Si", "Si", "Si", "Si", "Si", "Si", "C", "C", "C", "C", "C", "C", "C", "C", "C", "Si", "Si", "Si", "Si", "Si", "Si", "Si", "Si", "Si", "C", "C", "C", "C", "C", "C", "C", "C", "C", "Si", "Si", "Si", "Si", "Si", "Si", "Si", "Si", "Si", "C", "C", "C", "C", "C", "C", "C", "C", "C", "Si", "Si", "Si", "Si", "Si", "Si", "Si", "Si", "Si", "C", "C", "C", "C", "C", "C", "C", "C", "C", "Si", "Si", "Si", "Si", "Si", "Si", "Si", "Si", "Si", "C", "C", "C", "C", "C", "C", "C", "C", "C", "Si", "Si", "Si", "Si", "Si", "Si", "Si", "Si", "Si", "C", "C", "C", "C", "C", "C", "C", "C", "C", "Si", "Si", "Si", "Si", "Si", "Si", "Si", "Si", "Si", "C", "C", "C", "C", "C", "C", "C", "C", "C", "Al", "Al", "Al", "Al", "Al", "Al", "Al", "Al", "Al", "Zr", "Zr", "Zr", "Zr", "Zr", "Al", "Al", "Al", "Al", "Al", "Al", "Al", "Al", "Al", "Al", "Al", "Al", "Al", "Al", "Al", "Al", "Al", "Al", "Al", "Al", "Zr", "Zr", "Zr", "Zr", "Zr", "Al", "Al", "Al", "Al", "Al", "Al", "Al", "Al", "Al", "Al", "Zr", "Zr", "Zr", "Zr", "Zr", "Al", "Al", "Al", "Al", "Al"], "cartesian_positions_angstrom": [[-8.172, 9.724, -14.954], [-0.276, 1.382, -14.955], [2.009, 2.716, -14.963], [-5.876, 11.038, -14.962], [-0.78, 7.548, -14.888], [-3.082, 6.204, -14.89], [0.605, 5.142, -14.87], [-4.473, 8.61, -14.864], [-1.679, 3.792, -14.862], [-2.168, 9.97, -14.86], [0.095, 3.462, -12.663], [-6.188, 9.004, -12.659], [-7.677, 11.554, -12.576], [-2.934, 8.679, -12.561], [-3.188, 3.774, -12.559], [-1.465, 6.056, -12.508], [-4.71, 6.363, -12.509], [2.939, 3.796, -12.5], [-4.484, 11.308, -12.498], [-6.108, 12.462, -10.463], [0.002, 1.831, -10.403], [-7.646, 9.746, -10.403], [-1.588, 9.795, -10.389], [-1.542, 4.386, -10.389], [1.481, 4.489, -10.386], [-4.603, 9.699, -10.387], [0.02, 7.093, -10.369], [-3.076, 7.13, -10.368], [-7.668, 11.561, -9.845], [3.071, 3.582, -9.813], [-4.594, 11.529, -9.812], [-1.539, 6.207, -9.795], [-4.625, 6.223, -9.796], [-0.004, 3.563, -9.696], [-6.148, 8.875, -9.697], [-3.084, 3.562, -9.684], [-3.074, 8.873, -9.685], [-7.68, 11.554, -7.913], [3.074, 3.563, -7.902], [-4.609, 11.539, -7.902], [-4.617, 6.222, -7.877], [-1.536, 6.215, -7.876], [-0.003, 3.555, -7.837], [-6.154, 8.879, -7.838], [1.535, 6.222, -7.828], [-3.075, 8.878, -7.828], [-4.608, 13.327, -7.296], [1.548, 2.662, -7.265], [-6.152, 10.668, -7.264], [-1.527, 7.988, -7.247], [-3.077, 5.344, -7.247], [-1.541, 2.659, -7.235], [-3.084, 10.66, -7.235], [-4.616, 7.986, -7.229], [-0.008, 5.333, -7.23], [-6.154, 10.665, -5.359], [-4.616, 7.99, -5.34], [-3.082, 10.663, -5.345], [-3.076, 5.336, -5.347], [-1.532, 7.991, -5.347], [-1.537, 2.659, -5.346], [-0.003, 5.33, -5.34], [0.002, 0.002, -5.371], [1.544, 2.662, -5.36], [1.537, 0.888, -4.732], [-6.154, 8.887, -4.726], [-4.618, 11.552, -4.728], [-4.614, 6.216, -4.718], [-3.074, 8.883, -4.724], [1.54, 6.219, -4.724], [-1.539, 6.218, -4.718], [3.08, 3.549, -4.728], [0.003, 3.55, -4.725], [1.538, 0.888, -2.831], [-6.153, 8.882, -2.831], [-4.615, 11.546, -2.831], [-4.615, 6.217, -2.831], [-3.077, 8.882, -2.831], [1.538, 6.217, -2.831], [-1.538, 6.217, -2.831], [3.077, 3.553, -2.831], [0.0, 3.553, -2.831], [0.0, 1.776, -2.204], [-7.692, 9.77, -2.204], [-6.153, 12.434, -2.204], [-1.538, 9.77, -2.204], [-4.615, 9.77, -2.204], [0.0, 7.105, -2.204], [-3.077, 7.105, -2.204], [1.538, 4.441, -2.204], [-1.538, 4.441, -2.204], [0.0, 1.776, -0.317], [-7.692, 9.77, -0.317], [-6.153, 12.434, -0.317], [-1.538, 9.77, -0.317], [-4.615, 9.77, -0.317], [0.0, 7.105, -0.317], [-3.077, 7.105, -0.317], [1.538, 4.441, -0.317], [-1.538, 4.441, -0.317], [-6.153, 10.658, 0.307], [-4.615, 7.993, 0.307], [-3.077, 10.658, 0.307], [-3.077, 5.329, 0.307], [-1.538, 7.993, 0.307], [-1.538, 2.664, 0.307], [0.0, 5.329, 0.307], [0.0, 0.0, 0.307], [1.538, 2.664, 0.307], [-6.153, 10.658, 2.2], [-4.615, 7.993, 2.2], [-3.077, 10.658, 2.2], [-3.077, 5.329, 2.2], [-1.538, 7.993, 2.2], [-1.538, 2.664, 2.2], [0.0, 5.329, 2.2], [0.0, 0.0, 2.2], [1.538, 2.664, 2.2], [0.0, 1.776, 2.831], [-7.692, 9.77, 2.831], [-6.153, 12.434, 2.831], [-1.538, 9.77, 2.831], [-4.615, 9.77, 2.831], [0.0, 7.105, 2.831], [-3.077, 7.105, 2.831], [1.538, 4.441, 2.831], [-1.538, 4.441, 2.831], [-0.001, 1.775, 4.728], [-7.692, 9.77, 4.725], [-6.153, 12.434, 4.728], [-1.537, 9.77, 4.725], [-4.614, 9.77, 4.725], [0.001, 7.104, 4.728], [-3.076, 7.104, 4.725], [1.537, 4.44, 4.73], [-1.538, 4.439, 4.727], [1.538, 0.887, 5.345], [-6.154, 8.884, 5.342], [-4.613, 11.544, 5.346], [-4.614, 6.217, 5.342], [-3.075, 8.881, 5.34], [1.54, 6.217, 5.351], [-1.538, 6.215, 5.344], [3.076, 3.553, 5.349], [-0.002, 3.55, 5.348], [-3.074, 8.878, 7.235], [-4.616, 6.218, 7.237], [-6.151, 8.885, 7.238], [-4.61, 11.542, 7.242], [-1.537, 6.216, 7.241], [1.537, 0.889, 7.241], [-0.002, 3.55, 7.247], [3.075, 3.551, 7.249], [-3.077, 3.554, 7.251], [-4.617, 7.996, 7.849], [-1.536, 7.99, 7.85], [-3.067, 10.651, 7.853], [-6.152, 10.664, 7.855], [-4.613, 13.315, 7.86], [1.534, 2.663, 7.858], [-3.079, 5.337, 7.862], [0.002, 5.326, 7.861], [-1.54, 2.663, 7.877], [-4.62, 8.009, 9.749], [-1.535, 7.985, 9.752], [-3.055, 10.644, 9.759], [-9.216, 10.642, 9.763], [-6.15, 10.67, 9.761], [1.53, 2.656, 9.759], [-3.079, 5.352, 9.768], [0.003, 5.328, 9.767], [-1.534, 2.666, 9.792], [-3.075, 8.856, 10.361], [-6.149, 8.906, 10.363], [-4.642, 6.235, 10.364], [-4.583, 11.528, 10.37], [1.532, 0.888, 10.372], [-1.524, 6.217, 10.371], [3.071, 3.527, 10.36], [-3.072, 3.578, 10.369], [0.008, 3.555, 10.386], [-3.282, 3.792, 12.306], [3.24, 3.346, 12.296], [-4.842, 6.566, 12.316], [-4.424, 11.174, 12.322], [-2.942, 8.582, 12.336], [-6.312, 9.145, 12.342], [1.46, 1.031, 12.361], [-1.469, 6.054, 12.359], [0.012, 3.547, 12.37], [-2.318, 10.194, 14.506], [-3.216, 6.443, 14.525], [-6.032, 11.272, 14.536], [-0.398, 1.707, 14.577], [0.394, 5.358, 14.578], [-1.894, 4.024, 14.647], [1.89, 3.043, 14.649], [-4.624, 8.859, 14.54], [-8.323, 9.929, 14.578], [-0.925, 7.79, 14.569], [-0.002, 3.533, 16.848], [3.714, 2.48, 16.822], [-2.762, 8.344, 16.795], [-3.724, 4.585, 16.814], [-6.484, 9.378, 16.8], [2.306, 4.866, 16.828], [1.406, 1.14, 16.833], [-5.063, 7.004, 16.789], [-1.416, 5.927, 16.824], [-4.182, 10.718, 16.794], [0.453, 5.4, 18.984], [-0.458, 1.666, 18.991], [-2.315, 10.195, 18.978], [-3.239, 6.467, 18.976], [-6.0, 11.256, 18.992], [1.848, 2.997, 19.117], [-8.307, 9.923, 19.114], [-0.934, 7.803, 19.108], [-1.852, 4.064, 19.111], [-4.622, 8.863, 19.101], [-1.388, 5.943, 21.181], [2.307, 4.858, 21.186], [-4.155, 10.725, 21.203], [-5.086, 7.006, 21.196], [1.386, 1.129, 21.208], [-3.703, 4.607, 21.179], [0.006, 3.531, 21.184], [-6.463, 9.396, 21.202], [-2.777, 8.337, 21.197], [3.694, 2.461, 21.204], [-0.929, 7.814, 23.29], [-1.845, 4.074, 23.207], [-8.318, 9.947, 23.307], [-4.608, 8.846, 23.304], [1.854, 2.99, 23.296], [0.464, 5.403, 23.4], [-0.469, 1.685, 23.392], [-2.32, 10.212, 23.404], [-3.223, 6.456, 23.389], [-5.992, 11.245, 23.409]]}}], "notes_on_the_results": {"notes": ["the search could add or remove atoms at the chemical potentials given, as if from a reservoir, and the interface energy includes what that gained; had the two crystals been their only source, with pure elements left over, the same cells would give 1.90 J/m², or less if those elements reacted in turn"]}, "run_times": ["structure search with the learned potential PET-MAD, 2 runs (213 to 240 atoms): 1,039 to 1,566 s each on 16 vCPUs (AMD EPYC).", "r²SCAN relaxation in our DFT code, 2 runs (213 to 240 atoms): 102 to 234 s each on 16 vCPUs (AMD EPYC).", "r²SCAN single point in our DFT code (213 atoms): 601 s on 16 vCPUs (AMD EPYC).", "r²SCAN single point in our DFT code (240 atoms): 154 s on 16 vCPUs (AMD EPYC)."]}